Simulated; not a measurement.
{"formula": "C7H6N2S3", "space_group": "P2_1/c", "property": "refractive index and optical absorption", "method": {"name": "r²SCAN+rVV10 by independent particles, moved to HSE06's gap, without excitons, local fields, phonons or spin–orbit coupling", "program": "dft", "known_error": "In our tests on three crystals of molecules or rare-gas atoms the refractive index was 6 to 9% too high, partly because their relaxed cells are denser than the measured ones."}, "notes": ["Local fields, which are strong in a molecule or a molecular ion, would lower the index most along its bonds, and can halve the birefringence.", "The onsets rest on HSE06's gap, which is too narrow in such crystals, and leave out excitons, which lower a real edge and so take back much of that error, or reverse it. In our two tests, that gap lay 0.3 and 0.4 eV above the measured edge of absorption.", "Coordinates of k are in the reciprocal axes of the conventional cell."], "caution": "The crystal's structure or ground state is in some doubt; see the notes after the results.", "values": {"refractive_index_at_long_wavelengths": 2.14, "electronic_permittivity": 4.57, "refractive_index_at_589_nm": 2.46, "refractive_index_at_589_nm_by_polarisation": {"along b": 1.78, "at 15° from a": 2.09, "at 27° from c": 3.26}, "birefringence_at_long_wavelengths": 0.877, "birefringence_at_589_nm": 1.473, "abbe_number": null, "onset_of_direct_absorption_at_1_per_μm_eV": 2.42, "onset_above_band_gap_eV": 0.17, "onset_of_direct_absorption_at_10_per_μm_eV": 2.48, "direct_absorption_at_589_nm_per_μm": 0, "efficiency_of_an_ideal_solar_cell_0.5_μm_thick_by_direct_absorption_percent": 12.6}, "structure": {"cell": {"a": 5.69, "b": 7.405, "c": 20.219, "beta": 101.95}, "sites": [["C", "4e", 0.0641, 0.1009, 0.378], ["C", "4e", 0.0685, 0.0707, 0.3103], ["C", "4e", 0.1276, 0.6187, 0.2401], ["C", "4e", 0.1418, 0.6821, 0.1046], ["C", "4e", 0.3307, 0.6968, 0.2228], ["C", "4e", 0.3375, 0.7281, 0.1552], ["C", "4e", 0.4386, 0.658, 0.354], ["H", "4e", -0.015, 0.7392, 0.0068], ["H", "4e", 0.2237, 0.0058, 0.2974], ["H", "4e", 0.2177, 0.0095, 0.4719], ["H", "4e", 0.2787, 0.7127, 0.5278], ["H", "4e", 0.3875, -0.014, 0.4148], ["H", "4e", 0.4941, 0.7114, 0.6415], ["N", "4e", 0.1454, 0.7059, 0.0369], ["N", "4e", 0.2587, 0.062, 0.4291], ["S", "4e", 0.1503, 0.5773, 0.326], ["S", "4e", 0.4246, 0.156, 0.065], ["S", "4e", 0.4322, 0.2411, 0.2098]], "relaxed_in": "r²SCAN+rVV10", "starting_structure": "a measured one from the Crystallography Open Database"}, "ground_state": {"method": "r²SCAN+rVV10", "program": "dft", "energy_above_hull_meV_per_atom": 179, "magnetic_order": "none"}, "notes_on_the_results": {"notes": ["Every transition is moved up by 0.62 eV, which makes the least direct gap 2.40 eV, as in HSE06. The band gap in HSE06 is 2.24 eV, and without phonons nothing is absorbed between the two.", "The transition across r²SCAN+rVV10's least direct gap, at a point near k = (0.31, 0.03, −0.47), is weak: its Kane energy 2|p|²/m is 0.03 eV, as a mean over polarisations. The first transition at that point whose mean Kane energy is 1 eV or more lies 1.69 eV higher. But absorption is strong just above that gap, so the transition across the least direct gap doesn't describe the edge.", "Some polarisation reaches 1 per μm at 2.40 eV, and at 2.49 eV all of them do, a spread of 0.09 eV. The first polarisation lies nearly perpendicular to the ab plane and the last at 13° from a, 83° apart.", "Up to 9 eV, the mean ε₂, smoothed by 0.1 eV, has 6 peaks, of which the lowest in energy and the most prominent are 5.8 at 2.6 eV, 3.6 at 4.2 eV, 5.9 at 5.5 eV and 3.1 at 7.4 eV.", "The mean index rises by 0.8308 from 656 to 486 nm, for an Abbe number of 1.8, which doesn't count, since the crystal absorbs at or near those wavelengths.", "Sunlight (AM1.5G) offers 9.9 mA/cm² above the band gap of 2.24 eV, of which a film 500 nm thick on a mirror, with no reflection at its front, absorbs 7.1 by direct transitions. With only the radiative loss of a perfect absorber with that gap, a film's efficiency would be 12.6%.", "The remaining notes are on the crystal's structure and ground state.", "In our tests on crystals of molecules, so narrow a gap in r²SCAN+rVV10 was typically 25 to 40% narrower than HSE06's, which may itself be too narrow."]}, "run_times": {"this_property": ["HSE06 single point with band energies (72 atoms, 12 k-points, bands at 7 k-points): 71 s on 32 vCPUs (Intel Xeon).", "r²SCAN+rVV10 single point with independent-particle optics (72 atoms, 24 k-points, 12-point k-mesh for the optics, 314 bands, k·p interpolation between the k-points): 65 s on 16 vCPUs (Intel Xeon).", "r²SCAN+rVV10 single point with independent-particle optics (72 atoms, 24 k-points, 1 k-point for the optics, 96 empty bands): 46 s on 16 vCPUs (Intel Xeon).", "Together these used 67 vCPU-minutes."]}}